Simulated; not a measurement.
{"series": "Al adatoms on faces of Pd", "what_changes": "the face", "about": "These values are gathered from the members' own records, and the series may have further members that aren't given here. A pair of members is compared in the methods that have both. The methods disagree on it if two put it in opposite orders, each by more than any stated margin, and it's otherwise too close to tell if one is within that margin. Signs are counted likewise. A percentage is null where the mean size is within the margin. Agreement between methods doesn't show that they're right.", "quantities": [{"quantity": "barrier for hopping, in the easiest direction, in eV", "methods_and_checks": ["Plane-wave PAW in the DFT code. Sites and paths were searched on a learned potential that was corrected to each member's first method, and were converged in every semilocal one, while any hybrid's values are single points. A barrier for hopping is the highest saddle on the lowest route that was found from the adatom's lowest site to a copy of it, less that site's energy. On flat faces, mostly of metals, r²SCAN+rVV10's barriers have a median error of 26% against 87 measurements, which misses our mark of 20%."], "members": [{"member": "Pd(100)", "note": "Its own record lists a doubt.", "PBEsol": 1.22, "r²SCAN+rVV10": 1.203, "RPBE": 1.149}, {"member": "Pd(111)", "note": "Its own record lists a doubt.", "PBEsol": 0.175, "r²SCAN+rVV10": 0.179, "RPBE": 0.154}], "agreement": {"margin": 0.02, "all methods": {"on_each_member's_sign": {"agree": 2, "disagree": 0}, "on_each_pair's_order": {"agree": 1, "disagree": 0}}, "r²SCAN+rVV10 against PBEsol": {"on_each_member's_sign": {"agree": 2, "disagree": 0}, "on_each_pair's_order": {"agree": 1, "disagree": 0}, "mean_difference": -0.0065, "mean_absolute_difference_as_percent_of_the_mean_size": 1.5, "mean_absolute_difference_in_changes_between_members_as_percent_of_their_mean_size": 2.0}, "RPBE against PBEsol": {"on_each_member's_sign": {"agree": 2, "disagree": 0}, "on_each_pair's_order": {"agree": 1, "disagree": 0}, "mean_difference": -0.046, "mean_absolute_difference_as_percent_of_the_mean_size": 6.6, "mean_absolute_difference_in_changes_between_members_as_percent_of_their_mean_size": 4.8}}}, {"quantity": "adsorption energy, in eV", "methods_and_checks": ["Plane-wave PAW in the DFT code. Sites and paths were searched on a learned potential that was corrected to each member's first method, and were converged in every semilocal one, while any hybrid's values are single points. An adsorption energy is from the clean slab and the free atom, and is negative where the atom binds. Against 26 measured adsorption energies of metal atoms, nearly all on metals, r²SCAN+rVV10's median error is 26% (0.53 eV; always guessing the measured median gives 15%), and it binds too strongly in 21. That misses our mark of 10%."], "members": [{"member": "Pd(100)", "note": "Its own record lists a doubt.", "PBEsol": -5.847, "r²SCAN+rVV10": -5.746, "RPBE": -4.934}, {"member": "Pd(111)", "note": "Its own record lists a doubt.", "PBEsol": -5.108, "r²SCAN+rVV10": -4.999, "RPBE": -4.233}], "agreement": {"margin": 0.02, "all methods": {"on_each_member's_sign": {"agree": 2, "disagree": 0}, "on_each_pair's_order": {"agree": 1, "disagree": 0}}, "r²SCAN+rVV10 against PBEsol": {"on_each_member's_sign": {"agree": 2, "disagree": 0}, "on_each_pair's_order": {"agree": 1, "disagree": 0}, "mean_difference": 0.105, "mean_absolute_difference_as_percent_of_the_mean_size": 1.9, "mean_absolute_difference_in_changes_between_members_as_percent_of_their_mean_size": 1.1}, "RPBE against PBEsol": {"on_each_member's_sign": {"agree": 2, "disagree": 0}, "on_each_pair's_order": {"agree": 1, "disagree": 0}, "mean_difference": 0.894, "mean_absolute_difference_as_percent_of_the_mean_size": 16.3, "mean_absolute_difference_in_changes_between_members_as_percent_of_their_mean_size": 5.1}}}]}